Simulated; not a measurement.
{"formula": "BaCu2SnSe4", "space_group": "Ama2", "property": "Mössbauer parameters", "of": {"nucleus": "119Sn"}, "method": {"name": "r²SCAN+rVV10", "program": "dft", "known_error": "In our tests its isomer shifts missed 27 measured ones by 0.12 mm/s on average, and its splittings were typically a quarter off, and too large for tin(II)."}, "notes": ["The parameters are for atoms at rest. Velocities are for the γ ray of 23.87 keV. The splitting has the sign of eQVzz, for the excited level's tabulated quadrupole moment Q of −132 mb (Stone, IAEA, INDC(NDS)-0833, 2021).", "The isomer shift is against CaSnO₃ or SnO₂, from the density at the nucleus by a straight line that is fitted to the measured shifts of 27 sites. How well it ranks similar crystals hasn't been tested.", "Spin–orbit coupling is left out, which can move the gradients at and beside Sn. In our tests it moved some heavy elements' by next to nothing, and Bi's in Bi₂Se₃ by over half.", "The remaining notes are on the crystal's structure and ground state.", "r²SCAN+rVV10 puts Cu's and Ag's filled d levels too high, so such a compound's gap is typically 0.6 to 1.1 eV too narrow, and can close."], "structure": {"cell": {"a": 11.031, "b": 11.232, "c": 6.745}, "sites": [["Ba", "4a", 0, 0, 0], ["Cu", "8c", 0.1297, 0.2201, 0.404], ["Sn", "4b", 0.25, 0.3514, 0.9044], ["Se", "4b", 0.25, 0.062, 0.253], ["Se", "4b", 0.25, 0.3901, 0.2763], ["Se", "8c", 0.0693, 0.2443, 0.7461]], "relaxed_in": "r²SCAN+rVV10", "starting_structure": "a measured one from the Crystallography Open Database"}, "values": {"sites": {"Sn": {"isomer_shift_mm_per_s": 1.8, "quadrupole_splitting_mm_per_s": 0.32, "Vzz_1e21_V_per_m2": -3.77, "asymmetry": 0.43, "Vzz_axis": "at 24° to its shortest bond (to Se)"}}}, "ground_state": {"method": "r²SCAN+rVV10", "program": "dft", "energy_above_hull_meV_per_atom": 4, "magnetic_order": "none"}, "notes_on_the_results": {"notes": ["By Löwdin's projections, Sn's valence shell holds 1.31 s and 2.04 p electrons, of which the p orbital along the axis of Vzz holds 0.69 electrons, and the two across it 0.68 each on average. These counts move charge from anions to cations, so they compare only between sites with like neighbours, and to about 0.03 electron. In our tests an imbalance of under 0.2 electron followed the gradient poorly. In a few test crystals an s electron was worth about +3.6 mm/s of shift, and a p electron −0.4."]}, "run_times": {"this_property": ["r²SCAN+rVV10 single point with electric field gradients (16 atoms, 108 k-points): 23 s on 16 vCPUs (AMD EPYC).", "r²SCAN+rVV10 single point (16 atoms, 108 k-points): 28 s on 16 vCPUs (AMD EPYC).", "Together these used 14 vCPU-minutes."]}}